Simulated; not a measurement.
{"formula": "K3CeTb2S6", "space_group": "C2/m", "property": "band gap", "method": {"name": "HSE06, without phonons or spin–orbit coupling", "program": "our DFT code", "known_error": "We have no test on such magnets, and in our tests on 44 magnetic insulators of 3d metals HSE06 missed the measured gap by 0.7 eV on average."}, "notes": ["Real 4f levels can lie within the gap, and absorb light below it.", "Coordinates of k are in the reciprocal axes of the conventional cell.", "The remaining notes are on the crystal's structure and ground state.", "Tb is calculated as trivalent, with its 4f electrons held in the core, so their moment and levels are left out. Its PAW file is pslibrary's, regenerated with an added f projector that was set by agreement with VASP.", "r²SCAN leaves the 4f electron of trivalent Ce at the Fermi level, which can make an insulator a metal. A partly filled 4f shell has several states in r²SCAN, and a calculation can end in one that is up to 0.1 eV per atom above the lowest.", "r²SCAN+rVV10 can choose the wrong magnetic order, or give one to a crystal that really has none."], "caution": "The crystal's structure or ground state is in some doubt; see the notes after the results.", "values": {"band_gap_eV": 2.91, "gap_type": "direct", "valence_top_at": "zone-boundary point k = (0, 1, 0)", "conduction_bottom_at": "zone-boundary point k = (0, 1, 0)", "least_direct_gap_eV": 2.91}, "structure": {"cell": {"a": 7.098, "b": 12.295, "c": 7.642, "beta": 108.05}, "sites": [["K", "2a", 0, 0, 0], ["K", "4g", 0, 0.3346, 0], ["Ce", "2d", 0, 0.5, 0.5], ["Tb", "4h", 0, 0.1668, 0.5], ["S", "4i", 0.2267, 0, 0.7064], ["S", "8j", 0.24, 0.329, 0.7067]], "relaxed_in": "r²SCAN+rVV10", "starting_structure": "a calculated one from the Alexandria database"}, "ground_state": {"method": "r²SCAN+rVV10", "program": "our DFT code", "energy_above_hull_meV_per_atom": 4, "band_gap_eV": 0.74, "magnetic_order_without_the_4f_moments_of_Tb": "ferromagnetic", "kind_of_order_is_decided_in_this_method": false}, "notes_on_the_results": {"notes": ["Both edges belong to the majority spin.", "The remaining notes are on the crystal's structure and ground state.", "The magnetic order is undecided, since the lowest states are too close to rank with confidence. The spins lie 7.1 Å or more apart and hardly couple, so they would be paramagnetic at all but the lowest temperatures."]}, "run_times": {"this_property": ["Our DFT code, HSE06 single point with band energies (12 atoms, 3×3×3 k-mesh, bands at 5 k-points, spin-polarised): 2.0 min on 16 vCPUs (AMD EPYC)."]}}